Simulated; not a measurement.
{"formula": "HgZnTe2", "space_group": "P-4m2", "property": "point defect", "of": {"defect": "Te on Hg's site"}, "method": {"name": "HSE06 supercell at one k-point, with the atoms held where r²SCAN+rVV10 left them after a search in PBEsol, and corrected for its size", "program": "VASP 6.6.1, with our DFT code for the band gap and the permittivities, and pydefect 0.10.1 for the correction"}, "notes": ["Only the nearest neighbours are listed, so longer bonds may be left out.", "The remaining notes are on the crystal's structure and ground state.", "The ground state's two gaps alone don't show whether spin–orbit coupling has inverted the bands.", "Without spin–orbit coupling, a narrow gap in r²SCAN+rVV10 of a compound of Sb, Te, Hg or Tl can be too wide as well as too narrow.", "With spin–orbit coupling a gap in r²SCAN+rVV10 is usually too narrow, unless the bands are inverted, so it needn't be nearer the real one than the gap without."], "caution": "Some of these results are doubtful; see the notes after them.", "structure": {"cell": {"a": 4.439, "c": 6.341}, "sites": [["Hg", "1a", 0, 0, 0], ["Zn", "1c", 0.5, 0.5, 0.5], ["Te", "2g", 0, 0.5, 0.2717]], "relaxed_in": "r²SCAN+rVV10", "starting_structure": "a calculated one from the Materials Project"}, "values": {"host_band_gap_eV": 0.97, "stable_charges": [2, 1, 0], "transition_levels": [{"charges": "+2/+1", "above_valence_band_eV": 0.09, "below_conduction_band_eV": 0.88}, {"charges": "+1/0", "above_valence_band_eV": 0.22, "below_conduction_band_eV": 0.74}]}, "ground_state": {"method": "r²SCAN+rVV10", "program": "our DFT code", "energy_above_hull_meV_per_atom": 11, "magnetic_order": "none"}, "notes_on_the_results": {"notes": ["Charges from +4 to −2 were calculated, in a supercell of 48 atoms whose images lie 11.8 Å apart. There, at one mean-value k-point, away from Γ, VASP relaxed 27 defect structures with PBEsol, and then, with r²SCAN+rVV10, the best at each charge that the defect held. A relaxation stops, often at its first step in the second functional, once it is predicted to gain under 4 meV more in the first or 8 meV in the second, and that gain is counted. One that runs out of steps may have up to 50 meV left. The size correction (after Kumagai and Oba) uses a static permittivity of 14.2 to 17.1 by axis. Across a direct gap of only 0.54 eV that permittivity may be too large, and so the correction too small.", "VASP then ran HSE06 on five of the defect's structures and on the perfect cell, with the atoms held. Those are the states that were stable in r²SCAN or might become so, and the hybrid hasn't tested any other charge. The valence-band top is the perfect cell's highest level, moved by r²SCAN's step from its k-point to the true top, and the gap of 1.0 eV is HSE06's by our DFT code. These values leave out spin–orbit coupling, which narrows the ground state's gap by 0.25 eV.", "As the Fermi level rises through the gap, the defect's charge goes from +2 to +1, then 0. (+2/+1) lies 0.09 eV above the valence-band top and 0.88 eV below the conduction-band bottom. (+1/0) lies 0.22 eV above the valence-band top and 0.74 eV below the conduction-band bottom. No negative state was found to be stable in the gap (though the crossing (0/−2) lies only 0.11 eV inside the conduction band).", "Counting from the valence-band top, the study from r²SCAN+rVV10's energies, in the same gap, has (+2/+1) at 0.05 eV; (+1/0) at 0.26 eV.", "At a charge of +2, it has 4 Te at 2.94 to 2.98 Å, where Hg had 4 Te at 2.81 Å. At a charge of +1, with one unpaired electron and 81% of the atoms' spin on two Te, it has 4 Te at 2.90 to 3.36 Å, where Hg had 4 Te at 2.81 Å, and lies 0.6 Å off the site. At a charge of 0, it has 3 Te at 2.87 to 3.01 Å, where Hg had 4 Te at 2.81 Å (of which 1 Te is now 3.62 Å away), and lies 1.0 Å off the site.", "That near the valence-band top, and at so high a charge, (+2/+1) may not lie in the gap at all, given the error of the correction for the cell's size.", "The charge +1 is stable by only 0.07 eV, which is within this method's error, so it may not be stable at all.", "The remaining notes are on the crystal's structure and ground state.", "Another structure of this formula, one built by analogy in space group I-42d, lies 8 meV per atom below the crystal."], "on_the_method": {"known_error": "This sort of defect wasn't checked systematically, but donors' levels deeper than 0.1 eV were 0.3 eV from measured ones on average, and anion vacancies' 0.5 eV."}}, "run_times": {"this_property": ["Our DFT code, r²SCAN single point, 2 runs (4 atoms): 7 s (72 k-points) and 8 s (294 k-points) on 4 vCPUs (AMD EPYC).", "Our DFT code, r²SCAN single point with band energies, 2 runs (4 atoms, 245 k-points): 7 s (bands at 3 k-points) and 15 s (bands at 100 k-points) on 4 vCPUs (AMD EPYC).", "Our DFT code, HSE06 single point (4 atoms, 108 k-points): 26 s on 16 vCPUs (Intel Xeon).", "Our DFT code, r²SCAN single point with band energies (4 atoms, 245 k-points, bands at 4 k-points): 8 s on 4 vCPUs (Intel Xeon).", "Our DFT code, r²SCAN DFPT Γ-point phonons, permittivity and Born charges with their ground state (4 atoms, 294 k-points, further k-points of its own for the field's response): 88 s on 16 vCPUs (Intel Xeon).", "pydefect, finite-size charge corrections, 29 runs: 2 to 4 s each on 4 vCPUs, summing to 90 s.", "Its runs, timed or not, include those on the perfect crystal, and the semilocal search for the defect's structures."]}}